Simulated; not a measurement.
{"what": "One He atom of 15 eV hits bare W(100), along the normal, as an ion from a plasma would", "aimed_at": "point 14 of an evenly scattered sequence", "series": "Other records change one of the energy, the projectile, the angle, the aim and the surface.", "method": "Born–Oppenheimer dynamics on r²SCAN forces from plane-wave PAW DFT in VASP, at a cutoff of 400 eV, with the PAW files W_sv_GW and He_GW, one k-point off Γ, Gaussian smearing of 0.2 eV and no dipole correction. Our script moved the atoms by velocity Verlet, with a varying time step. The slab was relaxed in r²SCAN, to forces of 0.04 eV/Å, and starts at rest, with no thermal or zero-point motion. The He arrives as a neutral atom with 15 eV far from the surface, and stands for an ion that has been neutralised on its way in. The atoms at the slab's back are on weak springs, with friction and a mass of at least 16 daltons, so that they take up the shock as a deep solid would. Atoms over 3.6 Å to the side of the first contact have a weaker friction, which takes up what would have spread sideways, unless the projectile has touched them or they're off their sites. Spin-polarised states are tried as atoms come loose, but only for H and for those with two or more unpaired electrons when free, and not always for fast ones, which can be taken out from 1 Å beyond a bond's length. If a trial's state is lower, and the atom or group that gains the moment is loose, that gets the difference back as motion, having been pulled back by too high a state. Otherwise the difference is lost. Whatever comes clear of the slab is taken out of the cell, and its energy is corrected for the rest of its way by calculating it and the slab apart. The run ends 60 fs after the last atom had 1 eV or was on its way out, or at a limit of time or steps. It goes on for up to 510 fs after the hardest collision while a halogen, or a projectile heavier than He, is driven in and most of the energy is potential, since it may then rebound. If a bond has changed, an atom other than H is over 2 Å from its place, or the slab has gained or lost an atom, it's then relaxed with its back held, which is a sudden quench.", "surface": "The slab was cut from the bulk crystal, with 7 atomic layers. The lowest 2 are held at the bulk's places. The cell is narrower than the usual one, in which the electrons converged too slowly. That should matter little, since He of this energy hardly moves W. For this impact it was thickened by 1.6 Å of its crystal. The cell is W₆₄, over 80 Å², and 11.1 Å thick. Here only 8 atoms count as its back, and the rest are free. In r²SCAN its top layer relaxed into the c(2×2) zigzag, with its atoms 0.28 Å to either side of their ideal places.", "known_errors": "This is one trajectory, and no yield or mean. The first collision changes smoothly with the aim and the energy, but what leaves and what damage stays can change wholly with a shift of a few tenths of an Å, as a real surface's vibrations would bring. The surface is undamaged, where one under a plasma is soon disordered. The electrons stay in their ground state, so an ion's neutralisation energy and any heating of the electrons are left out. Along the part of its path that lies no more than 1 Å outside the slab, Lindhard and Scharff's formula puts the projectile's loss to them at 0.7 eV (4% of its energy), which is only a rough guide for so slow an atom. The usual cells' sizes and frictions were tested with the learned potential NEP89 and a ZBL repulsion, on 780 impacts of Ar at 25 to 75 eV on 13 surfaces, against cells of about 800 to 1,500 atoms, which for the amorphous ones were wider but no deeper. The projectile's fate was the same in 97%, and the energy that it kept differed by a mean 0.4% of the impact's. Where either cell lost an atom off its top, both lost as many in about 70%. The counts of broken bonds differed by 28% of their mean. In r²SCAN this method passed our check against measured scattering and trapping of noble gases on Pt and W, which doesn't test damage or sputtering. For Xe of 4 to 14 eV on Pt(111), the 89 of 96 trajectories that left at the measured angles lost a mean 47% of their energy, against 53% measured at 800 K (Rettner, Barker and Bethune, Phys. Rev. Lett. 67, 2183 (1991), read off a later replot). Their mean error was 11% of the loss, and 34% of its larger changes, of which 94% had the right sign. That met the mark that we had set beforehand. Of He atoms of 8, 15 and 25 eV on W(100), in a narrower cell of 64 atoms with the c(2×2) reconstruction, 0 of 32, 4 of 32, 9 of 32 weren't reflected, which a thin slab and a short run overstate, against 1%, 6%, 20% measured (van Gorkum and Kornelsen, Radiat. Eff. 52, 25 (1980)). That met the mark that we had set beforehand.", "depths": "Depths count down from the host's top, which is the highest atom of its own elements in the slab at rest, outside any loose molecule, and are negative above that. Bonds are judged by distance.", "first_atoms_near_the_line_of_flight_in_r²SCAN": [{"atom": "W", "depth_Å": 0.0, "off_the_line_by_Å": 1.87, "bonded_to": "9 W", "its_shortest_bond_Å": 2.49, "Bader_charge_e": -0.11}, {"atom": "W", "depth_Å": 0.0, "off_the_line_by_Å": 1.94, "bonded_to": "9 W", "its_shortest_bond_Å": 2.49, "Bader_charge_e": -0.11}, {"atom": "W", "depth_Å": 1.5, "off_the_line_by_Å": 0.33, "bonded_to": "13 W", "its_shortest_bond_Å": 2.49, "Bader_charge_e": 0.07}, {"atom": "W", "depth_Å": 3.1, "off_the_line_by_Å": 1.94, "bonded_to": "14 W", "its_shortest_bond_Å": 2.71, "Bader_charge_e": 0.02}], "outcome_in_r²SCAN": "The He is reflected, and keeps 13.78 eV (91.9% of its energy). Nothing else leaves within 97 fs. No bond is left broken or new.", "the_trajectory_in_r²SCAN": {"fs": 97, "steps": 80, "the_projectile's_greatest_depth_Å": 0.41, "its_closest_approaches_Å": {"W": 1.15}, "what_came_clear": [{"what": "He", "through": "the top", "clear_after_fs": 34, "kinetic_energy_far_away_eV": 13.78, "degrees_from_the_normal": 18, "turned_by_degrees": 162, "cost_of_the_rest_of_its_way_when_taken_out_eV": -0.01}], "greatest_kinetic_energy_of_one_of_the_slab's_atoms_eV": {"W": {"in_the_trajectory": 0.98, "from_a_head-on_collision_of_two_free_atoms": 1.25}}, "where_the_energy_is_at_the_end_eV": {"the_motion_of_all_that_left": 13.78, "the_motion_of_all_that_stayed": 0.66, "potential_energy": 0.55, "taken_up_by_friction": 0.01, "lost_by_the_total's_error": 0.0}, "some_steps": {"columns": ["fs", "the projectile's depth, Å", "its kinetic energy, eV", "its nearest atom, Å", "the slab's kinetic energy, eV", "the potential energy, eV"], "rows": [[0.5, -2.97, 14.91, "W 3.51", 0.0, 0.09], [2.9, -2.32, 14.7, "W 2.98", 0.0, 0.29], [5.4, -1.67, 14.18, "W 2.51", 0.0, 0.82], [7.9, -1.02, 13.06, "W 2.13", 0.0, 1.94], [10.6, -0.38, 11.1, "W 1.90", 0.01, 3.9], [13.6, 0.25, 5.54, "W 1.29", 0.05, 9.36], [15.4, 0.41, 0.51, "W 1.15", 0.34, 14.26], [18.5, 0.02, 8.65, "W 1.62", 0.97, 5.42], [24.3, -1.2, 12.78, "W 1.84", 1.1, 1.18], [26.9, -1.81, 13.44, "W 2.27", 1.05, 0.56], [29.4, -2.43, 13.66, "W 2.78", 0.99, 0.37], [34.4, -3.66, 13.77, "W 3.93", 0.84, 0.39], [79.4, null, null, null, 0.38, 0.83]]}}, "the_hardest_collision": {"about": "The step with the greatest force on the projectile, before anything had left. Its potential energy counts from the slab at rest and the projectile far away, and is a single point in each method on r²SCAN's structures. ", "fs": 15.4, "depth_Å": 0.41, "nearest_atom": "W", "distance_Å": 1.15, "r²SCAN_force_eV_per_Å": 48.1, "the_projectile's_kinetic_energy_eV": 0.51, "potential_energy_eV": {"r²SCAN": 14.26, "r²SCAN+rVV10": 14.21, "PBEsol": 13.74, "RPBE": 14.68}, "the_methods'_spread": "0.94 eV, which is 6% of the impact's energy", "potential_energy_in_tests_eV": {"r²SCAN with a cutoff of 600 eV": 14.12}}, "starting_structure": {"about": "36 atoms at and beneath the first contact, relaxed in r²SCAN. All places are in Cartesian Å, with x and y from the aim, and z from the host's top. The line of flight crosses x = y = 0 at z = 2.00.", "cell": [[0.0, 8.942, 0.0], [-8.942, -4.471, 0.0], [0.0, 0.0, 25.1]], "atoms": ["W 0.28 -1.84 0.00", "W -1.93 -0.16 0.00", "W 2.54 -0.16 0.00", "W 0.28 2.63 0.00", "W -4.19 -1.84 0.00", "W -1.93 4.30 0.00", "W -4.19 2.63 0.00", "W 2.54 4.31 0.00", "W 0.29 0.15 -1.50", "W -1.94 -2.16 -1.50", "W -1.94 2.31 -1.50", "W 2.53 -2.16 -1.50", "W 2.53 2.31 -1.50", "W -4.18 0.15 -1.50", "W 0.29 -4.32 -1.50", "W 4.76 0.15 -1.50", "W -1.94 0.10 -3.10", "W 0.30 -2.10 -3.10", "W 0.30 2.37 -3.10", "W 2.53 0.10 -3.10", "W -4.17 -2.10 -3.10", "W -1.94 -4.37 -3.10", "W -4.17 2.37 -3.10", "W 2.54 -4.37 -3.10", "W 0.30 0.12 -4.66", "W -1.93 -2.12 -4.66", "W -1.93 2.35 -4.66", "W 2.54 -2.12 -4.66", "W 2.54 2.35 -4.66", "W -4.17 0.12 -4.66", "W 0.30 -4.35 -4.66", "W 4.77 0.12 -4.66", "W -1.93 0.12 -6.27", "W 0.31 -2.11 -6.27", "W 0.31 2.36 -6.27", "W 2.54 0.12 -6.27"]}, "run_times": ["r²SCAN relaxation in VASP, 3 runs (64 atoms): 2,251 to 3,655 s each on 32 vCPUs (AMD EPYC).", "single points of a free atom or molecule in VASP, in several spin states (r²SCAN), 2 runs (1 atoms): 33 to 42 s each on 16 vCPUs (AMD EPYC).", "a leg of a r²SCAN trajectory in VASP (65 atoms): 7,286 s on 32 vCPUs (AMD EPYC).", "single points in VASP (r²SCAN, r²SCAN+rVV10, PBEsol, RPBE), 2 runs (64 to 65 atoms): 1,292 to 1,456 s each on 32 vCPUs (Intel Xeon).", "single points of a free atom or molecule in VASP, in several spin states (r²SCAN, r²SCAN+rVV10, PBEsol, RPBE) (1 atoms): 79 s on 16 vCPUs (AMD EPYC).", "r²SCAN single point in VASP, with Bader's charges by critic2 (64 atoms): 726 s on 32 vCPUs (Intel Xeon).", "single point in VASP (r²SCAN), 2 runs (64 to 65 atoms): 807 to 1,729 s each on 32 vCPUs (AMD EPYC)."]}